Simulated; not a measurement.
{"formula": "NaTl2In3Cl6", "space_group": "C2/m", "property": "relaxed structure and formation energy", "method": {"name": "r²SCAN+rVV10", "program": "our DFT code"}, "notes": ["A learned potential took the relaxation's first steps, and DFT finished it. No distortion of lower symmetry was looked for, except any that an order of spins or orbitals brings, so the crystal may be unstable against one.", "The values with spin–orbit coupling rest on a further run, with no atom moved. All the others leave it out. In our tests on six compounds, our DFT code and VASP differed by 0.01 eV per atom on average in the coupling's effect on the formation energy.", "The hull is built from a list of measured and predicted phases of these elements, in the same method. Most of those were relaxed by a learned potential and then loosely by DFT, which in a few left the potential's cell as it was.", "Without spin–orbit coupling, which lowers free atoms of Tl, Pb, Bi and Po, the cohesive energy is too high.", "A label such as In1 counts that element's sites, in the structure's order.", "The formation energy is relative to bcc Na, hcp Tl, fcc In and Cl₂ molecules.", "Our list of phases has no other structure of this formula, so none was compared.", "Without spin–orbit coupling, the gap in r²SCAN+rVV10 of a halide of Tl or Pb is typically about 10% too narrow."], "structure": {"cell": {"a": 7.983, "b": 11.653, "c": 7.527, "beta": 103.17}, "sites": [["Na", "2a", 0, 0, 0], ["Tl", "4g", 0, 0.3499, 0], ["In", "2d", 0, 0.5, 0.5], ["In", "4h", 0, 0.1911, 0.5], ["Cl", "4i", 0.1919, 0, 0.6978], ["Cl", "8j", 0.2034, 0.1574, 0.2079]], "relaxed_in": "r²SCAN+rVV10", "before_relaxation": {"source": "a calculated one from the Alexandria database", "space_group": "C2/m", "cell": {"a": 7.831, "b": 13.395, "c": 7.742, "beta": 109.05}, "sites": [["Na", "2a", 0, 0, 0], ["Tl", "4g", 0, 0.3316, 0], ["In", "2d", 0, 0.5, 0.5], ["In", "4h", 0, 0.1657, 0.5], ["Cl", "4i", 0.22, 0, 0.7415], ["Cl", "8j", 0.2247, 0.1501, 0.2276]]}}, "values": {"formation_energy_eV_per_atom": -1.213, "energy_above_hull_meV_per_atom": 67, "cohesive_energy_eV_per_atom": 3.02, "band_gap_eV": 1.67, "gap_is_direct": false, "least_direct_gap_eV": 1.95, "density_g_per_cm3": 4.82, "volume_Å3_per_atom": 28.41, "magnetic_order": "none", "formation_energy_with_spin_orbit_eV_per_atom": -1.182, "band_gap_with_spin_orbit_eV": 1.59, "least_direct_gap_with_spin_orbit_eV": 1.86, "dimensions_of_bonding": 3, "is_polar": false, "nearest_neighbours_Å": {"Na–Cl": 2.7, "In–Cl": 2.91, "Tl–Cl": 2.99}, "neighbours": {"Na": "6 Cl (4 at 2.70 and 2 at 3.02 Å) [NaCl₆ octahedron, uneven bonds, angles 85 to 95°]", "Tl": "6 Cl (2 at 2.99, 2 at 3.12 and 2 at 3.43 Å) and 1 Tl at 3.50 Å", "In1": "6 Cl (2 at 3.15 and 4 at 3.38 Å) and 2 In at 3.60 Å", "In2": "6 Cl (2 at 2.91, 2 at 3.04 and 2 at 3.34 Å) and 1 In at 3.60 Å [InCl₆ octahedron, uneven bonds, angles 80 to 116°]", "Cl1": "3 In (2 at 2.91 and 1 at 3.15 Å), 1 Na at 3.02 Å and 2 Tl at 3.43 Å", "Cl2": "1 Na at 2.70 Å, 2 Tl at 2.99 and 3.12 Å and 3 In (1 at 3.04, 1 at 3.34 and 1 at 3.38 Å)"}, "lowest_mixture_of_other_formulas": [{"formula": "Tl3InCl6", "space_group": "P4_2/m", "share_of_atoms": 0.556, "formation_energy_eV_per_atom": -1.358, "structure_is_by_analogy": true}, {"formula": "NaCl", "space_group": "Fm-3m", "share_of_atoms": 0.167, "formation_energy_eV_per_atom": -2.147, "structure_is_from": "the Materials Project"}, {"formula": "In7Cl9", "space_group": "Pa-3", "share_of_atoms": 0.148, "formation_energy_eV_per_atom": -1.137, "structure_is_from": "the Materials Project"}, {"formula": "In", "share_of_atoms": 0.13}], "energy_above_that_mixture_meV_per_atom": 67}, "notes_on_the_results": {"notes": ["Through its 6 Cl, Na shares edges with 6 Tl and 6 In, and corners with 6 In. Through its 6 Cl, Tl shares edges with 3 Na, 3 Tl and 6 In, and corners with 6 In. Through its 6 Cl, each In shares edges with 2 Na, 4 Tl and 6 In, and corners with 2 Na and 4 Tl.", "No moments survive from a start with parallel spins.", "The band gap is indirect, from the zone-boundary point k = (0.5, 0.5, −0.5) to Γ. The least direct gap lies at the zone-boundary point k = (0.5, 0.5, −0.5). Here k is in the reciprocal axes of the conventional cell."], "on_the_method": {"known_error": "On compounds with a large volume per atom in our tests, it missed measured formation enthalpies by 0.06 eV per atom and volumes by 1.7% on average. Its competing phases and elements may have used any of our builds. Put on one zero, their energies agreed within 0.13 meV per atom in nine of ten, but about one magnetic run in fifty ended in another state."}}, "run_times": {"relaxation_and_ground_state": ["The learned potential PET-MAD, first guess at the structure, which DFT may not use (12 atoms): 15 s on 4 vCPUs (AMD EPYC).", "Our DFT code, r²SCAN+rVV10 single point, 2 runs (12 atoms): 11 s (16 k-points) and 19 s (3×3×3 k-mesh, spin-polarised) on 4 vCPUs (Intel Xeon).", "Our DFT code, r²SCAN+rVV10 relaxation, 3 runs (12 atoms): from 10 s (24 k-points, 6 steps) to 12 s (3×3×3 k-mesh, 10 steps) on 16 vCPUs (Intel Xeon), summing to 33 s.", "Our DFT code, r²SCAN+rVV10 single point with band energies (12 atoms, 24 k-points, bands at 77 k-points): 9 s on 16 vCPUs (Intel Xeon).", "Our DFT code, r²SCAN+rVV10 single point with band energies (12 atoms, 24 k-points, bands at 13 k-points): 17 s on 4 vCPUs (Intel Xeon).", "Our DFT code, r²SCAN+rVV10+SOC single point with band energies (12 atoms, 16 k-points, bands at 11 k-points): 9 s on 16 vCPUs (Intel Xeon).", "Together these used 18 vCPU-minutes."]}}